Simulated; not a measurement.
{"formula": "Mg14ZnNiO16", "space_group": "P4/mmm", "property": "Bader charges", "method": {"name": "r²SCAN+U (U = 2.4 eV on Ni), with Bader's analysis of the density", "program": "our DFT code", "known_error": "In our tests on over 100 crystals, our DFT code's and VASP's mean charges of an element differed by 0.01 e in the median, and by about 0.3 e at most, in perchlorates, where our DFT code's match a calculation with all the electrons."}, "notes": ["Sites are numbered by element in the order of the structure's list, and are given only where an element's atoms differ by 0.05 e or more.", "A Bader charge is not an oxidation state: in a salt it's usually smaller, and in an alloy it also counts how the atoms share the space.", "Our own script averages the atoms' charges, and gives any maximum of the density on a bond between two like atoms of a non-metal or metalloid to those atoms.", "The remaining notes are on the crystal's structure and ground state.", "In our tests on oxides of divalent Mn or Ni, the gap in r²SCAN with a U was mostly too narrow, by up to 1.8 eV.", "r²SCAN+U can choose the wrong magnetic order, or give one to a crystal that really has none."], "structure": {"cell": {"a": 8.413, "c": 4.208}, "sites": [["Mg", "2e", 0, 0.5, 0.5], ["Mg", "4k", 0.2505, 0.2505, 0.5], ["Mg", "4l", 0.2501, 0, 0], ["Mg", "4n", 0.251, 0.5, 0], ["Zn", "1b", 0, 0, 0.5], ["Ni", "1d", 0.5, 0.5, 0.5], ["O", "1a", 0, 0, 0], ["O", "1c", 0.5, 0.5, 0], ["O", "2f", 0, 0.5, 0], ["O", "4j", 0.25, 0.25, 0], ["O", "4m", 0.2532, 0, 0.5], ["O", "4o", 0.2492, 0.5, 0.5]], "relaxed_in": "r²SCAN+U (U = 2.4 eV on Ni)", "starting_structure": "a calculated one from the Materials Project"}, "values": {"mean_charges_e": {"Mg": 1.74, "Zn": 1.3, "Ni": 1.25, "O": -1.69}, "charges_of_unlike_sites_e": {"O1": -1.6, "O2": -1.59, "O3": -1.74, "O4": -1.74, "O5": -1.67, "O6": -1.66}, "mean_basin_volumes_Å3": {"Mg": 4.5, "Zn": 8.4, "Ni": 8.7, "O": 13.7}}, "ground_state": {"method": "r²SCAN+U", "program": "our DFT code", "energy_above_hull_meV_per_atom": 7, "magnetic_order": "antiferromagnetic"}, "run_times": {"this_property": ["Our DFT code, r²SCAN+U single point with Bader charges (64 atoms, 90 k-points, spin-polarised): 2.5 min on 16 vCPUs (AMD EPYC)."]}}